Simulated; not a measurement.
{"formula": "MnZn3", "space_group": "Pm-3m", "property": "surface energy and work function", "of": {"face": "(1 1 0)", "terminations": ["2 Zn, with MnZn at 1.34 Å beneath it as cut", "MnZn, with 2 Zn at 1.34 Å beneath it as cut"]}, "method": {"name": "r²SCAN on a slab", "program": "dft", "known_error": "In our r²SCAN tests on four faces of Fe and Ni, work functions were 0.25 to 1.0 eV too low, and Fe's mean surface energy matched measurement; other magnets' are untested."}, "notes": ["The slab was started in the crystal's magnetic order, and no other was tried at the face.", "The surface stress is rough: in our test on one face of a metal, it went from 0.8 to 1.9 N/m with the mesh and the thickness.", "The moments are sizes, for each element's outermost atoms, however deep those lie. Each is within a sphere whose radius is about 0.4 of its atom's shortest bond, so a change in that bond at the face changes the value by that alone.", "The cut breaks 29.2 Mn–Zn (2.69 to 2.70 Å) and 29.2 Zn–Zn (2.69 to 2.70 Å) bonds per nm², for the two new faces together.", "The slab's two sides differ, so its energy and stress are their means, and any pair of numbers is in the order of the terminations.", "The slab is bare and stoichiometric. A learned potential (PET-OMat) chose its cut and starting positions, from which r²SCAN relaxed it, with its middle held. A reconstruction may have been missed, and no other thickness was tried.", "The remaining notes are on the crystal's structure and ground state.", "r²SCAN can give a metal moments that are too large, or that the real one lacks, and can choose the wrong order."], "caution": "The crystal's structure or ground state is in some doubt; see the notes after the results.", "values": {"mean_surface_energy_J_per_m2": 1.39, "work_function_eV": [4.09, 3.97], "mean_tensile_surface_stress_averaged_over_directions_N_per_m": 1.0, "outer_atoms_move_out_from_slab_middle_A": [{"Zn": -0.06}, {"Mn": 0.02, "Zn": -0.01}], "moment_within_spheres_of_topmost_atoms_μB": [{"Mn": 3.67}, {"Mn": 4.1}], "their_moment_within_spheres_in_the_crystal_μB": [{"Mn": 3.55}, {"Mn": 3.55}]}, "structure": {"cell": {"a": 3.809}, "sites": [["Mn", "1a", 0, 0, 0], ["Zn", "3c", 0, 0.5, 0.5]], "relaxed_in": "r²SCAN", "starting_structure": "a measured one from the Crystallography Open Database", "slab": {"atoms": 16, "thickness_A": 10.8, "surface_cell": {"a": 3.83, "b": 5.38, "gamma": 90.0}}}, "ground_state": {"method": "r²SCAN", "program": "dft", "energy_above_hull_meV_per_atom": 0, "magnetic_order": "antiferromagnetic"}, "notes_on_the_results": {"notes": ["Another cut of this face gives 1.29 J/m².", "Another cut of this face gives 1.38 J/m².", "The remaining notes are on the crystal's structure and ground state.", "In its magnetic order, a distortion strains the crystal by up to 0.4%, which is averaged out in the structure that is given."]}, "run_times": {"this_property": ["The learned potential PET-OMat, first guess at the structure, which DFT may not use (8 atoms): 8 s on 4 vCPUs (Intel Xeon).", "The learned potential PET-OMat, screening and relaxations of candidate slabs, 3 runs (at most 96 atoms): from 22 s (1 face) to 1.7 min (8 faces) on 16 vCPUs, summing to 2.8 min.", "r²SCAN relaxation in a fixed cell, 5 runs (spin-polarised, cell with vacuum): from 22 s (24 atoms, 49 k-points, 4 steps) to 78 s (32 atoms, 35 k-points, 5 steps) on 16 vCPUs (AMD EPYC), summing to 4.0 min.", "r²SCAN single point, 9 runs (spin-polarised): from 11 s (8 atoms, 2,057 k-points) to 94 s (32 atoms, 88 k-points, cell with vacuum) on 16 vCPUs (AMD EPYC), summing to 6.2 min.", "Together these used 3.5 vCPU-hours.", "These runs were for 5 cuts of its faces together."]}}